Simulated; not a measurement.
{"formula": "CaZr2Pd3", "space_group": "P4/mmm", "property": "plasma frequency and Fermi velocity", "method": {"name": "r²SCAN", "program": "The DFT code and BoltzTraP2 26.3.1", "known_error": "In our tests on 28 metals, its plasma frequencies missed the measured ones by 13% in the median and were mostly too high, most of all in the magnets Fe and FeSn, at 1.7 and 2.6 times the measured."}, "notes": ["BoltzTraP2 interpolated the bands from 2646 irreducible k-points. The sums over the Fermi surface are at 300 K, without spin–orbit coupling. The plasma frequency is Drude's, unscreened. All electrons are taken to have one mean free path λ, which isn't calculated. Correlations that make electrons heavier are left out."], "values": {"plasma_frequency_eV": 4.35, "rms_fermi_velocity_1e5_m_per_s": 4.46, "resistivity_times_mean_free_path_1e-16_ohm_m2": 12.4, "lowest_plasma_frequency_eV": 2.92, "highest_plasma_frequency_eV": 4.92, "resistivity_times_mean_free_path_along_best_axis_1e-16_ohm_m2": 9.91, "resistivity_times_mean_free_path_along_worst_axis_1e-16_ohm_m2": 24.4}, "structure": {"cell": {"a": 3.409, "c": 10.401}, "sites": [["Ca", "1a", 0, 0, 0], ["Zr", "2g", 0, 0, 0.3391], ["Pd", "1d", 0.5, 0.5, 0.5], ["Pd", "2h", 0.5, 0.5, 0.21]], "relaxed_in": "r²SCAN", "starting_structure": "a calculated one from the Alexandria database"}, "ground_state": {"method": "r²SCAN", "program": "dft", "energy_above_hull_meV_per_atom": 35, "magnetic_order": "none"}, "notes_on_the_results": {"notes": ["The plasma frequency is 4.92 eV in the ab plane and 2.92 along c, with a root mean square of 4.35. On their own k-mesh, these sums have 0.74 states per eV and atom at the Fermi level.", "The resistivity times λ is 9.91 × 10⁻¹⁶ Ω m² in the ab plane and 24.4 along c, with a harmonic mean of 12.4."]}, "run_times": {"this_property": ["r²SCAN single point with band energies, 2 runs (6 atoms, 384 k-points): 14 s (bands at 72 k-points) and 15 s (bands at 180 k-points) on 4 vCPUs (AMD EPYC).", "r²SCAN single point with band energies, 8 runs (6 atoms, 384 k-points): from 7 s (bands at 424 k-points) to 15 s (bands at 1,323 k-points) on 16 vCPUs (AMD EPYC), summing to 89 s.", "BoltzTraP2, band interpolation and Boltzmann transport, 5 runs (6 atoms): from 6 s (5 bands, 72 irreducible k-points) to 49 s (6 bands, 2,646 irreducible k-points) on 4 vCPUs (Intel Xeon), summing to 81 s.", "Together these used 31 vCPU-minutes."]}}